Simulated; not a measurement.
{"formula": "BaO2", "space_group": "Cmce", "property": "spin–orbit splittings at the band edges", "method": {"name": "r²SCAN with spin–orbit coupling", "program": "dft", "known_error": "In our tests on 11 semiconductors with no atom heavier than tellurium, r²SCAN's split-off energies were typically 5% under the measured ones (in Carrier and Wei, arXiv:cond-mat/0403409), while its gaps are usually too narrow, and its spin splittings have had only one test against measurement (Sakano et al., arXiv:1205.3005)."}, "notes": ["The bands, and so the gap, were made self-consistent with spin–orbit coupling, with no atom moved.", "The crystal has an inversion, which with time reversal keeps every level twofold, so no band's spins are split.", "Coordinates of k are in the reciprocal axes of the conventional cell.", "The remaining notes are on the crystal's structure and ground state.", "The gap in r²SCAN is typically 20 to 30% too narrow, by our tests."], "structure": {"cell": {"a": 13.581, "b": 8.14, "c": 7.658}, "sites": [["Ba", "8d", 0.2299, 0, 0], ["Ba", "8f", 0, 0.1848, 0.3581], ["O", "16g", 0.1157, 0.0821, 0.7002], ["O", "16g", 0.1392, 0.239, 0.6113]], "relaxed_in": "r²SCAN", "starting_structure": "a calculated one from the Alexandria database"}, "values": {"r²SCAN_gap_without_the_coupling_eV": 3.15, "r²SCAN_gap_with_the_coupling_eV": 3.15, "valence_top_at": "Γ", "conduction_bottom_at": "zone-boundary point k = (1, 0, 0)", "valence_spin_splitting_meV": 0, "valence_spin_splitting_coefficient_α_eV_Å": 0, "conduction_spin_splitting_meV": 0, "conduction_spin_splitting_coefficient_α_eV_Å": 0}, "ground_state": {"method": "r²SCAN", "program": "dft", "energy_above_hull_meV_per_atom": 73, "magnetic_order": "none"}, "notes_on_the_results": {"notes": ["Without the coupling, neither edge is a threefold level that lies clear of the other bands, so no split-off energy is given.", "The remaining notes are on the crystal's structure and ground state.", "The crystal lies 73 meV per atom above another structure of this formula, a measured one (COD 9013413) in space group I4/mmm."]}, "run_times": {"this_property": ["r²SCAN+SOC single point with band energies (24 atoms, 3×3×3 k-mesh, with a search for the band edges over many further k-points): 18 s on 16 vCPUs (AMD EPYC)."]}}